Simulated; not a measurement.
{"formula": "Ta2CN", "space_group": "P4/mmm", "property": "relaxed structure and formation energy", "method": {"name": "r²SCAN", "program": "our DFT code", "known_error": "On compounds other than oxides and halides in our tests, it missed measured formation enthalpies by 0.06 eV per atom and volumes by 1.6% on average. Its competing phases and elements may have used one too. Put on one zero, their energies agreed within 0.13 meV per atom in nine of ten, but about one magnetic run in fifty ended in another state."}, "notes": ["A learned potential took the relaxation's first steps, and DFT finished it. No distortion of lower symmetry was looked for, except any that an order of spins or orbitals brings, so the crystal may be unstable against one.", "The values with spin–orbit coupling rest on a further run, with no atom moved. All the others leave it out. In our tests on six compounds, our DFT code and VASP differed by 0.01 eV per atom on average in the coupling's effect on the formation energy.", "The hull is built from a list of measured and predicted phases of these elements, in the same method. Most of those were relaxed by a learned potential and then loosely by DFT, which in a few left the potential's cell as it was.", "In our tests the cohesive energies of 22 transition metals missed by 0.4 eV per atom on average, and a compound carries its elements' errors in proportion.", "The states at the Fermi level are averaged over about 0.1 eV.", "A label such as Ta1 counts that element's sites, in the structure's order.", "The formation energy is relative to bcc Ta, graphite and N₂ molecules.", "The relaxed crystal is itself among the listed phases, one from the Materials Project."], "values": {"formation_energy_eV_per_atom": -0.845, "energy_above_hull_meV_per_atom": 178, "cohesive_energy_eV_per_atom": 7.92, "band_gap_eV": 0.0, "states_at_fermi_level_per_eV_per_atom": 0.36, "unenhanced_sommerfeld_coefficient_mJ_per_K2_per_mol_of_atoms": 0.86, "density_g_per_cm3": 14.83, "volume_Å3_per_atom": 10.86, "magnetic_order": "none", "formation_energy_with_spin_orbit_eV_per_atom": -0.835, "band_gap_with_spin_orbit_eV": 0.0, "states_at_fermi_level_with_spin_orbit_per_eV_per_atom": 0.36, "dimensions_of_bonding": 3, "is_polar": false, "nearest_neighbours_Å": {"Ta–C": 2.21, "Ta–N": 2.21}, "neighbours": {"Ta1": "4 N at 2.21 Å, 2 C at 2.22 Å and 12 Ta at 3.13 Å [TaN₄C₂ octahedron]", "Ta2": "4 C at 2.21 Å, 2 N at 2.22 Å and 12 Ta at 3.13 Å [TaC₄N₂ octahedron]", "C": "6 Ta (4 at 2.21 and 2 at 2.22 Å)", "N": "6 Ta (4 at 2.21 and 2 at 2.22 Å)"}, "lowest_mixture_of_other_formulas": [{"formula": "TaC", "space_group": "Fm-3m", "share_of_atoms": 0.5, "formation_energy_eV_per_atom": -0.688, "structure_is_from": "the Materials Project"}, {"formula": "TaN", "space_group": "P-62m", "share_of_atoms": 0.5, "formation_energy_eV_per_atom": -1.359, "structure_is_from": "the Materials Project"}], "energy_above_that_mixture_meV_per_atom": 178}, "structure": {"cell": {"a": 3.129, "c": 4.434}, "sites": [["Ta", "1a", 0, 0, 0], ["Ta", "1d", 0.5, 0.5, 0.5], ["C", "1b", 0, 0, 0.5], ["N", "1c", 0.5, 0.5, 0]], "relaxed_in": "r²SCAN", "before_relaxation": {"source": "an ordered model of a disordered alloy, made by putting other elements into a structure from the Materials Project or the Crystallography Open Database and relaxing it with the learned potential PET-OMat", "space_group": "P4/mmm", "cell": {"a": 3.147, "c": 4.449}, "sites": [["Ta", "1a", 0, 0, 0], ["Ta", "1d", 0.5, 0.5, 0.5], ["C", "1b", 0, 0, 0.5], ["N", "1c", 0.5, 0.5, 0]]}}, "notes_on_the_results": {"notes": ["Another structure of this formula, one from the Materials Project in space group I4_1/amd, lies 20 meV per atom below the crystal. That structure has a formation energy of −0.865 eV per atom and 10.9 Å³ per atom, and is listed with 8 atoms in its primitive cell. On its own mesh of k-points, that structure's gap is zero in r²SCAN.", "No lower state came from starting with parallel spins."]}, "run_times": {"relaxation_and_ground_state": ["The learned potential PET-MAD, first guess at the structure, which DFT may not use (4 atoms): 10 s on 4 vCPUs (Intel Xeon).", "Our DFT code, r²SCAN single point, 4 runs (4 atoms): from 4 s (720 k-points, light settings) to 7 s (720 k-points, spin-polarised, light settings) on 4 vCPUs (AMD EPYC), summing to 21 s.", "Our DFT code, r²SCAN relaxation (4 atoms, 864 k-points, 5 steps): 7 s on 4 vCPUs (AMD EPYC).", "Our DFT code, r²SCAN relaxation (4 atoms, 4,840 k-points, 6 steps): 8 s on 16 vCPUs (AMD EPYC).", "Our DFT code, r²SCAN single point with band energies (4 atoms, 972 k-points, bands at 414 k-points): 8 s on 4 vCPUs (AMD EPYC).", "Our DFT code, r²SCAN single point with density of states (4 atoms, 2,916 k-points): 9 s on 4 vCPUs (AMD EPYC).", "Our DFT code, r²SCAN+SOC single point with density of states (4 atoms, 2,916 k-points): 5 s on 16 vCPUs (AMD EPYC).", "Together these used 7.1 vCPU-minutes."]}}